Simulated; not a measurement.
{"formula": "Zn2Ga7Al2", "space_group": "C2/m", "property": "relaxed structure and formation energy", "method": {"name": "r²SCAN", "program": "dft", "known_error": "On alloys and other crystals with few anions or none in our tests, it missed measured formation enthalpies by 0.05 eV per atom and volumes by 1.5% on average. Its competing phases and elements may have used any of our builds. Put on one zero, their energies agreed within 0.13 meV per atom in nine of ten, but about one magnetic run in fifty ended in another state."}, "notes": ["DFT took every step of the relaxation. No distortion of lower symmetry was looked for, except any that an order of spins or orbitals brings, so the crystal may be unstable against one.", "The hull is built from a list of measured and predicted phases of these elements, in the same method. Most of those were relaxed by a learned potential and then loosely by DFT, which in a few left the potential's cell as it was.", "The states at the Fermi level are averaged over about 0.1 eV.", "A label such as Ga1 counts that element's sites, in the structure's order.", "The formation energy is relative to hcp Zn, α-Ga and fcc Al.", "Our list of phases has no other structure of this formula, so none was compared."], "caution": "Some of these results are doubtful; see the notes after them.", "structure": {"cell": {"a": 8.825, "b": 10.418, "c": 4.688, "beta": 114.83}, "sites": [["Zn", "4i", 0.158, 0, 0.6043], ["Ga", "2a", 0, 0, 0], ["Ga", "4i", 0.3427, 0, 0.2667], ["Ga", "8j", 0.166, 0.3005, 0.1495], ["Al", "4h", 0, 0.2491, 0.5]], "relaxed_in": "r²SCAN", "before_relaxation": {"source": "a calculated one from the Alexandria database", "space_group": "C2/m", "cell": {"a": 9.023, "b": 10.142, "c": 4.898, "beta": 115}, "sites": [["Zn", "4i", 0.1583, 0, 0.603], ["Ga", "2a", 0, 0, 0], ["Ga", "4i", 0.3408, 0, 0.2611], ["Ga", "8j", 0.1645, 0.2912, 0.1563], ["Al", "4h", 0, 0.2497, 0.5]]}}, "values": {"formation_energy_eV_per_atom": 0.125, "energy_above_hull_meV_per_atom": 125, "cohesive_energy_eV_per_atom": 2.6, "band_gap_eV": 0.0, "states_at_fermi_level_per_eV_per_atom": 0.32, "unenhanced_sommerfeld_coefficient_mJ_per_K2_per_mol_of_atoms": 0.75, "density_g_per_cm3": 5.71, "volume_Å3_per_atom": 17.78, "magnetic_order": "none", "dimensions_of_bonding": 3, "is_polar": false, "nearest_neighbours_Å": {"Zn–Zn": 2.54, "Zn–Ga": 2.56, "Ga–Al": 2.67}, "neighbours": {"Zn": "1 Zn at 2.54 Å, 6 Ga at 2.56 to 2.84 Å and 2 Al at 2.89 Å", "Ga1": "4 Zn (2 at 2.58 and 2 at 2.75 Å) and 2 Ga at 2.74 Å", "Ga2": "2 Zn at 2.71 and 2.84 Å, 4 Ga (1 at 2.72, 1 at 2.74 and 2 at 2.83 Å) and 2 Al at 2.95 Å", "Ga3": "1 Zn at 2.56 Å, 4 Ga at 2.65 to 3.16 Å and 3 Al (1 at 2.67, 1 at 2.75 and 1 at 2.82 Å)", "Al": "8 Ga at 2.67 to 2.95 Å and 2 Zn at 2.89 Å"}, "lowest_mixture_of_other_formulas": [{"formula": "Ga", "share_of_atoms": 0.636}, {"formula": "Al", "share_of_atoms": 0.182}, {"formula": "Zn", "share_of_atoms": 0.182}], "energy_above_that_mixture_meV_per_atom": 125, "lower_form_from_a_second_start": {"space_group": "C2/m", "cell": {"a": 8.568, "b": 11.545, "c": 4.276, "beta": 109.49}, "sites": [["Zn", "4i", 0.1741, 0, 0.6054], ["Ga", "2a", 0, 0, 0], ["Ga", "4i", 0.3653, 0, 0.2407], ["Ga", "8j", 0.1636, 0.3087, 0.1492], ["Al", "4h", 0, 0.2103, 0.5]]}}, "notes_on_the_results": {"notes": ["Started from a learned potential's guess instead, DFT relaxes the crystal into another form, with space group C2/m and 18.12 Å³ per atom, which is 6 meV per atom lower, and which the energy above the hull doesn't count.", "Neighbours in that form: Zn has 6 Ga at 2.52 to 2.66 Å, 2 Al at 2.81 Å and 1 Zn at 2.81 Å. Ga1 has 4 Zn (2 at 2.52 and 2 at 2.60 Å), 2 Ga at 2.95 Å and 4 Al at 3.23 Å. Ga2 has 2 Zn at 2.61 and 2.66 Å and 4 Ga (1 at 2.61, 2 at 2.73 and 1 at 2.95 Å). Ga3 has 3 Al (1 at 2.63, 1 at 2.78 and 1 at 2.89 Å), 4 Ga (3 at 2.63 to 2.73 and 1 at 3.17 Å) and 1 Zn at 2.63 Å. Al has 8 Ga at 2.63 to 3.23 Å and 2 Zn at 2.81 Å.", "The other values and the later notes are of the crystal, and not of that form.", "No moments survive from a start with parallel spins."]}, "run_times": {"relaxation_and_ground_state": ["The learned potential PET-MAD, first guess at the structure, which DFT may not use (11 atoms): 14 s on 4 vCPUs (AMD EPYC).", "r²SCAN single point, 4 runs (11 atoms): from 10 s (200 k-points, light settings) to 14 s (54 k-points, spin-polarised) on 4 vCPUs (AMD EPYC), summing to 47 s.", "r²SCAN single point, 4 runs (11 atoms): from 8 s (480 k-points) to 18 s (168 k-points, spin-polarised, light settings) on 16 vCPUs, summing to 43 s.", "r²SCAN relaxation, 7 runs (11 atoms): from 11 s (80 k-points, 9 steps) to 33 s (480 k-points, 6 steps) on 16 vCPUs, summing to 2.0 min.", "r²SCAN single point with band energies (11 atoms, 245 k-points, bands at 348 k-points): 20 s on 16 vCPUs (AMD EPYC).", "Together these used 53 vCPU-minutes."]}}